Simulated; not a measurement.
{"formula": "MgMoO4", "space_group": "P2/c", "property": "point defect", "of": {"defect": "O vacancy", "site": ["O", "4g", 0.2836, 0.3931, 0.0591]}, "method": {"name": "HSE06 supercell at one k-point, with the atoms held where r²SCAN left them after a search in PBEsol, and corrected for its size", "program": "VASP 6.6.1, with our DFT code for the band gap and the permittivities, and pydefect 0.10.1 for the correction", "known_error": "Seven anion vacancies' levels were 0.5 eV from measured ones on average."}, "notes": ["In such a compound of Mo, HSE06's gap may be too wide as well as too narrow, and the levels' depths err with it.", "The remaining notes are on the crystal's structure and ground state.", "The gap in r²SCAN is typically 20 to 30% too narrow, by our tests."], "caution": "Some of these results are doubtful; see the notes after them.", "structure": {"cell": {"a": 4.691, "b": 5.701, "c": 4.884, "beta": 89.98}, "sites": [["Mg", "2e", 0, 0.177, 0.25], ["Mo", "2f", 0.5, 0.6895, 0.25], ["O", "4g", 0.2438, 0.1217, 0.5975], ["O", "4g", 0.2836, 0.3931, 0.0591]], "relaxed_in": "r²SCAN", "starting_structure": "a calculated one from the Materials Cloud three-dimensional crystals database, as copied in the data set Massive Atomic Diversity"}, "values": {"host_band_gap_eV": 3.95, "stable_charges": [2, 1, 0], "further_charges_may_be_stable": true, "transition_levels": [{"charges": "+2/+1", "above_valence_band_eV": 2.79, "below_conduction_band_eV": 1.16}, {"charges": "+1/0", "above_valence_band_eV": 3.72, "below_conduction_band_eV": 0.22}]}, "ground_state": {"method": "r²SCAN", "program": "our DFT code", "energy_above_hull_meV_per_atom": 6, "magnetic_order": "none"}, "notes_on_the_results": {"notes": ["Charges from +2 to 0 were calculated, in a supercell of 96 atoms whose images lie 11.0 Å apart. There, at one mean-value k-point, away from Γ, VASP relaxed seven defect structures with PBEsol, and then, with r²SCAN, the best at each charge that the defect held. A relaxation stops, often at its first step in the second functional, once it is predicted to gain under 4 meV more in the first or 8 meV in the second, and that gain is counted. One that runs out of steps may have up to 50 meV left. The size correction (after Kumagai and Oba) uses a static permittivity of 11.3 to 19.8 by axis. Of two sites it is on the one that is lowest at a charge of +2, by 0.11 eV in PBEsol. Its other charges were started only there, and on another site its levels may differ.", "VASP then ran HSE06 on three of the defect's structures and on the perfect cell, with the atoms held. Those are the states that were stable in r²SCAN or might become so, and the hybrid hasn't tested any other charge. The valence-band top is the perfect cell's highest level, moved by r²SCAN's step from its k-point to the true top, and the gap of 3.9 eV is HSE06's by our DFT code.", "As the Fermi level rises through the gap, the defect's charge goes from +2 to +1, then 0. (+2/+1) lies 2.79 eV above the valence-band top and 1.16 eV below the conduction-band bottom. (+1/0) lies 3.72 eV above the valence-band top and 0.22 eV below the conduction-band bottom. No negative state was found to be stable in the gap.", "Counting from the valence-band top, the study from r²SCAN's energies, in the same gap, has (+2/+1) at 2.86 eV; (+1/0) at 3.55 eV.", "At a charge of +2, its 2 nearest Mo (at first 1.88 to 2.18 Å away) move about 0.2 Å outwards, and its nearest Mg (at first 2.04 Å away) moves about 0.3 Å outwards. At a charge of +1, with one unpaired electron and 84% of the atoms' spin on one Mo, its 2 nearest Mo (at first 1.88 to 2.18 Å away) move about 0.15 Å outwards, and its nearest Mg (at first 2.04 Å away) moves about 0.3 Å outwards. At a charge of 0, its 2 nearest Mo (at first 1.88 to 2.18 Å away) move about 0.05 Å outwards, and its nearest Mg (at first 2.04 Å away) moves about 0.15 Å outwards.", "No run was made at a negative charge, since the search stops where PBEsol shows no level of the defect's own for more electrons, so such a state isn't ruled out.", "The remaining notes are on the crystal's structure and ground state.", "The crystal lies 6 meV per atom above another structure of this formula, a measured one (COD 2300504) in space group C2/m."]}, "run_times": {"this_property": ["Our DFT code, r²SCAN single point (12 atoms, 72 k-points): 7 s on 4 vCPUs (AMD EPYC).", "Our DFT code, HSE06 single point with band energies (12 atoms, 72 k-points, bands at 5 k-points): 58 s on 16 vCPUs (AMD EPYC).", "Our DFT code, r²SCAN single point with band energies (12 atoms, 160 k-points, bands at 4 k-points): 10 s on 4 vCPUs (AMD EPYC).", "Our DFT code, r²SCAN DFPT Γ-point phonons, permittivity and Born charges with their ground state (12 atoms, 108 k-points, further k-points of its own for the field's response): 21 s on 16 vCPUs (Intel Xeon).", "pydefect, finite-size charge corrections, 9 runs: 2 to 4 s each on 4 vCPUs, summing to 24 s.", "Its runs, timed or not, include those on the perfect crystal, and the semilocal search for the defect's structures."]}}